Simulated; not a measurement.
{"formula": "TiCrRhGa", "space_group": "F-43m", "property": "magnetocrystalline anisotropy and orbital moments", "method": {"name": "r²SCAN with spin–orbit coupling, by second variation with a local stand-in for r²SCAN's exchange–correlation kernel in the spins' response", "program": "dft", "known_error": "We haven't tested its orbital moments against measurements."}, "notes": ["Orbital moments are means over a site's atoms, within atomic spheres, in second variation, and positive where parallel to the atom's spin.", "The finest k-mesh has 729 points, with 45 empty bands and a smearing of 0.1 eV.", "The remaining notes are on the crystal's structure and ground state.", "r²SCAN puts the magnetic metals Cr, Fe and Co too low in energy beside many of their compounds, so one that has been made can seem unstable, most of all where that element is among its competing phases.", "r²SCAN can give a metal moments that are too large, or that the real one lacks, and can choose the wrong order."], "values": {"anisotropy_constant_MJ_per_m3": null, "spin_magnetisation_T": 0.77, "orbital_moments_μB": {"spins along a": {"Ti": -0.009, "Cr": -0.015, "Rh": 0.007}}}, "structure": {"cell": {"a": 6.141}, "sites": [["Ti", "4a", 0, 0, 0], ["Cr", "4c", 0.25, 0.25, 0.25], ["Rh", "4d", 0.75, 0.75, 0.75], ["Ga", "4b", 0.5, 0.5, 0.5]], "relaxed_in": "r²SCAN", "starting_structure": "a calculated one from the Open Quantum Materials Database"}, "ground_state": {"method": "r²SCAN", "program": "dft", "energy_above_hull_meV_per_atom": 85, "magnetic_order": "ferromagnetic"}, "notes_on_the_results": {"notes": ["Spin–orbit coupling is added to the collinear state by second variation. In r²SCAN the spin moments within atomic spheres are Ti −0.08, Cr 3.36, Rh 0.35, Ga −0.05 μB.", "The crystal and its order are cubic, so to second order in the coupling no direction is favoured. The fourth-order constant that is left isn't calculated. In a metal it is usually some hundredths of a MJ/m³, but can be much more where an atom has a large orbital moment."]}, "run_times": {"this_property": ["r²SCAN single point with force-theorem magnetic anisotropy (4 atoms, 9×9×9 k-mesh, spin-polarised): 42 s on 4 vCPUs (Intel Xeon)."]}}